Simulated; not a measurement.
{"formula": "Ag2Au3In", "space_group": "Cmmm", "property": "Mössbauer parameters", "of": {"nucleus": "197Au"}, "method": {"name": "r²SCAN", "program": "dft", "known_error": "Those of linear gold(I) were 11 to 38% too small, and those of square-planar gold(III) up to 1.9 mm/s off, most of all where the measured one is near zero."}, "notes": ["Spin–orbit coupling is left out, which can move the gradients at and beside Au and In. In our tests it moved some heavy elements' by next to nothing, and Bi's in Bi₂Se₃ by over half."], "caution": "Some of these results are doubtful; see the notes after them.", "structure": {"cell": {"a": 4.3, "b": 12.947, "c": 7.809}, "sites": [["Ag", "2a", 0, 0, 0], ["Ag", "2d", 0, 0, 0.5], ["Ag", "4i", 0, 0.3313, 0], ["Au", "4l", 0, 0.5, 0.2409], ["Au", "8n", 0, 0.1672, 0.251], ["In", "4j", 0, 0.3422, 0.5]], "relaxed_in": "r²SCAN", "starting_structure": "a calculated one from the Alexandria database"}, "values": {"sites": {"Au1": {"isomer_shift_mm_per_s": null, "quadrupole_splitting_mm_per_s": -0.46, "Vzz_1e21_V_per_m2": -4.01, "asymmetry": 0.74, "Vzz_axis": "along a"}, "Au2": {"isomer_shift_mm_per_s": null, "quadrupole_splitting_mm_per_s": 0.66, "Vzz_1e21_V_per_m2": 5.82, "asymmetry": 0.67, "Vzz_axis": "at 61° to its shortest bond (to Ag)"}}}, "ground_state": {"method": "r²SCAN", "program": "dft", "energy_above_hull_meV_per_atom": 39, "magnetic_order": "none"}, "notes_on_the_results": {"notes": ["The parameters are for atoms at rest. Velocities are for the γ ray of 77.3 keV. The splitting has the sign of eQVzz, for the ground level's tabulated quadrupole moment Q of +547 mb (Stone, IAEA, INDC(NDS)-0833, 2021). A site's number counts its element's sites in the structure's order.", "At Au1 the isomer shift comes out as +0.92 mm/s.", "At Au1, a coarser mesh of k-points changes the quadrupole splitting by 0.02 mm/s.", "At Au2 the isomer shift comes out as +1.07 mm/s.", "At Au2, a coarser mesh of k-points changes the quadrupole splitting by 0.07 mm/s.", "By Löwdin's projections in the DFT code, Au1's d orbitals hold 9.76 electrons, and dxy + dx²−y² − (dxz + dyz)/2 − dz² is −0.03, with z along the axis of Vzz; Au2's d orbitals hold 9.75 electrons, and dxy + dx²−y² − (dxz + dyz)/2 − dz² is +0.01, with z along the axis of Vzz. These counts move charge from anions to cations, so they compare only between sites with like neighbours, and to about 0.03 electron. A positive imbalance makes Vzz more positive, but uneven p orbitals, which aren't counted, often outweigh it.", "The isomer shift is against a source in Pt, from the density at the nucleus by a straight line that is fitted to the measured shifts of 12 sites. It misses those by nearly a fifth of their range, so the shift isn't given as a value.", "The remaining notes are on the crystal's structure and ground state.", "The crystal's relaxation began in space group P2/m with 12 atoms in the primitive cell, and ended within 0.03 Å of the higher symmetry of space group Cmmm."]}, "run_times": {"this_property": ["r²SCAN single point with electric field gradients (12 atoms, 832 k-points): 60 s on 16 vCPUs (Intel Xeon).", "r²SCAN single point with electric field gradients on a coarser k-mesh as a check (12 atoms, 384 k-points): 80 s on 4 vCPUs (Intel Xeon).", "r²SCAN single point (12 atoms, 420 k-points): 26 s on 16 vCPUs (AMD EPYC).", "Together these used 28 vCPU-minutes."]}}